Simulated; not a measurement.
{"formula": "U6Mn", "space_group": "I4/mcm", "property": "plasma frequency and Fermi velocity", "method": {"name": "r²SCAN", "program": "The DFT code and BoltzTraP2 26.3.1", "known_error": "In our tests on 28 metals, its plasma frequencies missed the measured ones by 13% in the median and were mostly too high, most of all in the magnets Fe and FeSn, at 1.7 and 2.6 times the measured."}, "notes": ["BoltzTraP2 interpolated the bands from 10640 irreducible k-points. The sums over the Fermi surface are at 300 K, without spin–orbit coupling. The plasma frequency is Drude's, unscreened. All electrons are taken to have one mean free path λ, which isn't calculated. Correlations that make electrons heavier are left out.", "In reality an actinide's 5f bands are much changed by spin–orbit coupling and by correlation, which are left out, so these figures are only a rough guide wherever those bands reach the Fermi level.", "These are the figures of the magnetic order that is given, and can change much with that order.", "The remaining notes are on the crystal's structure and ground state.", "A partly filled 5f shell has several states in r²SCAN, and a calculation can end in one that is up to 0.1 eV per atom above the lowest, with another gap and another ranking of the magnetic orders. In our tests, r²SCAN's volumes for metals with moments on uranium ran from 4% too small to 7% too large.", "DFT can miss strong correlation in the 5f bands of uranium, so the real states at the Fermi level may be quite different.", "r²SCAN can give a metal moments that are too large, or that the real one lacks, and can choose the wrong order."], "caution": "The crystal's structure or ground state is in some doubt; see the notes after the results.", "structure": {"cell": {"a": 10.138, "c": 5.335}, "sites": [["U", "8h", 0.091, 0.591, 0], ["U", "16k", 0.0983, 0.2201, 0], ["Mn", "4a", 0, 0, 0.25]], "relaxed_in": "r²SCAN", "starting_structure": "a calculated one from the Materials Project"}, "values": {"plasma_frequency_eV": 2.41, "rms_fermi_velocity_1e5_m_per_s": 1.52, "resistivity_times_mean_free_path_1e-16_ohm_m2": 14.6, "lowest_plasma_frequency_eV": 2.14, "highest_plasma_frequency_eV": 2.86, "resistivity_times_mean_free_path_along_best_axis_1e-16_ohm_m2": 11.1, "resistivity_times_mean_free_path_along_worst_axis_1e-16_ohm_m2": 17.2, "spin_polarisation_of_current_percent": -15}, "ground_state": {"method": "r²SCAN", "program": "dft", "energy_above_hull_meV_per_atom": 126, "magnetic_order": "ferrimagnetic", "kind_of_order_is_decided_in_this_method": false}, "notes_on_the_results": {"notes": ["The plasma frequency is 2.14 eV in the ab plane and 2.86 along c, with a root mean square of 2.41.", "The resistivity times λ is 17.2 × 10⁻¹⁶ Ω m² in the ab plane and 11.1 along c, with a harmonic mean of 14.6.", "The mean plasma frequency is 1.57 eV for the majority spin and 1.82 eV for the minority spin, which add in squares. In these sums the two spins have 0.93 and 0.96 states per eV and atom, with root-mean-square velocities of 1.41 and 1.61 × 10⁵ m/s. With one relaxation time, the current's spin polarisation is 15%, in favour of the minority spin.", "The remaining notes are on the crystal's structure and ground state.", "The ground state's moments on uranium are the spins alone, without the orbital moments that spin–orbit coupling brings. The real moments on uranium, and their order, may be quite different, and in many such metals they vanish.", "The magnetic order is undecided, since the lowest states are too close to rank with confidence."]}, "run_times": {"this_property": ["r²SCAN single point with band energies, 54 runs (14 atoms, 320 k-points, spin-polarised): from 90 s (bands at 42 k-points) to 3.9 min (bands at 353 k-points) on 16 vCPUs (AMD EPYC), summing to 2.7 h.", "BoltzTraP2, band interpolation and Boltzmann transport, 5 runs (14 atoms): from 6 s (37 bands, 42 irreducible k-points) to 29 s (39 bands, 1,292 irreducible k-points) on 4 vCPUs (Intel Xeon), summing to 61 s.", "BoltzTraP2, band interpolation and Boltzmann transport, 2 runs (14 atoms): 95 s (39 bands, 3,531 irreducible k-points) and 14 min (40 bands, 10,640 irreducible k-points) on 32 vCPUs (AMD EPYC).", "Together these used 52 vCPU-hours."]}}